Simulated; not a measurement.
{"formula": "Y4Au3Ge", "space_group": "Pmm2", "property": "plasma frequency and Fermi velocity", "method": {"name": "r²SCAN", "program": "The DFT code and BoltzTraP2 26.3.1", "known_error": "In our tests on 28 metals, its plasma frequencies missed the measured ones by 13% in the median and were mostly too high, most of all in the magnets Fe and FeSn, at 1.7 and 2.6 times the measured."}, "notes": ["BoltzTraP2 interpolated the bands from 477 irreducible k-points. The sums over the Fermi surface are at 300 K, without spin–orbit coupling. The plasma frequency is Drude's, unscreened. All electrons are taken to have one mean free path λ, which isn't calculated. Correlations that make electrons heavier are left out."], "values": {"plasma_frequency_eV": 2.97, "rms_fermi_velocity_1e5_m_per_s": 4.07, "resistivity_times_mean_free_path_1e-16_ohm_m2": 25.0, "lowest_plasma_frequency_eV": 1.18, "highest_plasma_frequency_eV": 4.15, "resistivity_times_mean_free_path_along_best_axis_1e-16_ohm_m2": 12.4, "resistivity_times_mean_free_path_along_worst_axis_1e-16_ohm_m2": 119}, "structure": {"cell": {"a": 3.921, "b": 4.404, "c": 11.031}, "sites": [["Y", "1a", 0, 0, 0], ["Y", "1b", 0, 0.5, 0.2743], ["Y", "1c", 0.5, 0, 0.4964], ["Y", "1d", 0.5, 0.5, 0.7767], ["Au", "1a", 0, 0, 0.7274], ["Au", "1b", 0, 0.5, 0.5479], ["Au", "1c", 0.5, 0, 0.2208], ["Ge", "1d", 0.5, 0.5, 0.052]], "relaxed_in": "r²SCAN", "starting_structure": "a calculated one from the Alexandria database"}, "ground_state": {"method": "r²SCAN", "program": "dft", "energy_above_hull_meV_per_atom": 22, "magnetic_order": "none"}, "notes_on_the_results": {"notes": ["The plasma frequency is 4.15 eV along a, 2.79 along b and 1.18 along c, with a root mean square of 2.97. On their own k-mesh, these sums have 0.48 states per eV and atom at the Fermi level.", "The resistivity times λ is 12.4 × 10⁻¹⁶ Ω m² along a, 32.2 along b and 119 along c, with a harmonic mean of 25.0."]}, "run_times": {"this_property": ["r²SCAN single point with band energies (8 atoms, 240 k-points, bands at 80 k-points): 23 s on 4 vCPUs (AMD EPYC).", "r²SCAN single point with band energies, 4 runs (8 atoms, 240 k-points): from 12 s (bands at 198 k-points) to 25 s (bands at 320 k-points) on 16 vCPUs (AMD EPYC), summing to 77 s.", "BoltzTraP2, band interpolation and Boltzmann transport, 3 runs (8 atoms, 8 bands): from 4 s (80 irreducible k-points) to 5 s (477 irreducible k-points) on 4 vCPUs (AMD EPYC), summing to 13 s.", "Together these used 23 vCPU-minutes."]}}